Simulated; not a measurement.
{"formula": "Zr2(PO4)2(SO4)", "space_group": "Pc", "property": "orbital make-up of the electronic states", "method": {"name": "r²SCAN, with Löwdin's projections of the states", "program": "our DFT code", "known_error": "In our tests on 61 crystals, our DFT code and VASP agreed within 0.05 eV on a centre and 1 point on a share nine times in ten, but another choice of orbitals often changes a share by 10 to 60% of itself, and typically moves a centre by 0.1 eV, or by 0.3 for an early metal's d and 0.7 for a metal's p."}, "notes": ["Our DFT code projects the states on free atoms' orbitals, made orthogonal by Löwdin's method, and our own script averages over energy, so counts and shares are approximate.", "A shell's centre is the mean energy of the middle 80% of its filled states, over all its element's atoms, and its marks are the means around their 10% and 90% points. Its count includes its share of the bonds, so a formally empty shell has one too.", "What a shell has below the lowest energy that is counted, as in the 2s bands of N, O and F, is left out, so its count can be short.", "Energies are from the valence-band top, and states are counted down to −12 eV. A shell may have gaps between its marks, so its centre is a mean and needn't be a level. Weight in a distant band can pull a mark far out, and the centre too.", "The shares of the highest filled and the lowest empty state are means over any states that are degenerate with them. Those within 0.3 eV can differ, since a flatter band nearby can outweigh that state.", "The rest of the states lies in shells that aren't named, such as most elements' outer s, or in no orbital, as between the atoms. Most metals' empty p shells aren't projected on, so their neighbours' counts and shares take in part of that weight.", "The remaining notes are on the crystal's structure and ground state.", "The gap in r²SCAN is typically 20 to 30% too narrow, by our tests."], "structure": {"cell": {"a": 8.948, "b": 9.01, "c": 15.267, "beta": 125.39}, "sites": [["Zr", "2a", 0, 0.2111, 0], ["Zr", "2a", 0.2374, 0.213, 0.743], ["Zr", "2a", 0.5019, 0.2822, 0.511], ["Zr", "2a", 0.7382, 0.2818, 0.2414], ["P", "2a", 0.1185, 0.1377, 0.4788], ["P", "2a", 0.3362, 0.3624, 0.9813], ["P", "2a", 0.6204, 0.3668, 0.7701], ["P", "2a", 0.8407, -0.0008, 0.1227], ["S", "2a", 0.4102, 0.1386, 0.2709], ["S", "2a", 0.9055, 0.499, 0.126], ["O", "2a", 0.016, 0.0879, 0.7028], ["O", "2a", 0.0637, 0.0266, 0.9536], ["O", "2a", 0.063, 0.3998, 0.6846], ["O", "2a", 0.1713, 0.345, 0.9866], ["O", "2a", 0.1714, 0.1746, 0.5909], ["O", "2a", 0.2444, 0.1745, 0.1653], ["O", "2a", 0.2837, 0.162, 0.4741], ["O", "2a", 0.3094, 0.2616, 0.8924], ["O", "2a", 0.3534, 0.4761, 0.457], ["O", "2a", 0.4007, 0.0146, 0.8018], ["O", "2a", 0.4302, 0.2442, 0.3504], ["O", "2a", 0.4545, 0.3381, 0.7718], ["O", "2a", 0.5112, 0.3169, 0.0891], ["O", "2a", 0.5731, 0.1475, 0.2691], ["O", "2a", 0.5778, 0.3225, 0.6608], ["O", "2a", 0.6783, 0.1074, 0.5598], ["O", "2a", 0.6758, 0.4698, 0.2919], ["O", "2a", 0.737, 0.4197, 0.5484], ["O", "2a", 0.78, 0.2692, 0.8558], ["O", "2a", 0.8054, 0.1084, 0.1856], ["O", "2a", 0.8638, 0.0834, 0.0443], ["O", "2a", 0.8904, 0.4238, 0.2064], ["O", "2a", 0.9411, 0.3912, 0.0686], ["O", "2a", 0.9596, 0.236, 0.3948]], "relaxed_in": "r²SCAN", "starting_structure": "a calculated one from the Materials Project"}, "values": {"filled_shells": {"Zr 4d": {"electrons_per_atom": 1.7, "centre_eV": -4.01, "lower_mark_eV": -7.9, "upper_mark_eV": -1.1}, "P 3p": {"electrons_per_atom": 1.0, "centre_eV": -4.88, "lower_mark_eV": -5.9, "upper_mark_eV": -2.2}, "S 3p": {"electrons_per_atom": 1.2, "centre_eV": -6.8, "lower_mark_eV": -7.6, "upper_mark_eV": -3.7}, "O 2p": {"electrons_per_atom": 4.9, "centre_eV": -2.8, "lower_mark_eV": -6.7, "upper_mark_eV": -0.5}}, "shares_within_0.3_eV_of_the_valence_band_top_percent": {"O 2p": 98, "Zr 4d": 1, "the rest": 1}, "shares_within_0.3_eV_of_the_conduction_band_bottom_percent": {"Zr 4d": 79, "O 2p": 10, "P 3p": 4, "S 3p": 2, "the rest": 5}, "shares_of_the_highest_filled_state_percent": {"O 2p": 98, "Zr 4d": 1, "the rest": 1}, "shares_of_the_lowest_empty_state_percent": {"Zr 4d": 78, "O 2p": 8, "P 3p": 5, "S 3p": 3, "the rest": 5}}, "ground_state": {"method": "r²SCAN", "program": "our DFT code", "energy_above_hull_meV_per_atom": 0, "magnetic_order": "none"}, "run_times": {"this_property": ["Our DFT code, r²SCAN single point with density of states (68 atoms, 3×3×3 k-mesh, 210-point k-mesh for the density of states): 14 min on 16 vCPUs (Intel Xeon)."]}}